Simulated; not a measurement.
{"formula": "CaLaPtCu", "space_group": "Amm2", "property": "surface energy and work function", "of": {"face": "(1 0 0)", "termination": "half a plane of CaPt, with LaCu at 2.16 Å beneath it as cut"}, "method": {"name": "r²SCAN on a slab", "program": "dft", "known_error": "In our r²SCAN tests, work functions were 0.2 eV too low on average and up to 0.7 (37 faces of 16 crystals), and five elements' mean surface energies within 21% of measurement; compounds' are untested."}, "notes": ["The surface stress is rough: in our test on one face of a metal, it went from 0.8 to 1.9 N/m with the mesh and the thickness.", "The cut leaves half of one plane on each side, and a face that ends in a whole plane can have very different values.", "The slab is bare and stoichiometric. A learned potential (PET-OMat) chose its cut and starting positions, from which r²SCAN relaxed it. A reconstruction may have been missed, and no other thickness was tried.", "The values leave out spin–orbit coupling."], "values": {"surface_energy_J_per_m2": 1.07, "work_function_eV": 2.78, "tensile_surface_stress_averaged_over_directions_N_per_m": 0.7, "outer_atoms_move_out_from_slab_middle_A": {"Ca": -0.02, "Pt": -0.28}}, "structure": {"cell": {"a": 4.319, "b": 4.079, "c": 11.018}, "sites": [["Ca", "2a", 0, 0, 0], ["La", "2b", 0.5, 0, 0.2771], ["Pt", "2a", 0, 0, 0.715], ["Cu", "2b", 0.5, 0, 0.5708]], "relaxed_in": "r²SCAN", "starting_structure": "a calculated one from the Alexandria database", "slab": {"atoms": 32, "thickness_A": 17.3, "surface_cell": {"a": 5.87, "b": 8.16, "gamma": 69.7}}}, "ground_state": {"method": "r²SCAN", "program": "dft", "energy_above_hull_meV_per_atom": 18, "magnetic_order": "none"}, "notes_on_the_results": {"notes": ["The cut breaks 13.3 Ca–La (3.74 to 3.85 Å), 8.9 Ca–Cu (3.07 Å), 8.9 La–Pt (3.05 Å), 4.4 Ca–Pt (3.13 Å) and 4.4 Pt–Cu (2.68 Å) bonds per nm², for the two new faces together.", "Another cut of this face gives 0.96 J/m², as the mean of its two sides."]}, "run_times": {"this_property": ["The learned potential PET-OMat, first guess at the structure, which DFT may not use (4 atoms): 7 s on 4 vCPUs (AMD EPYC).", "The learned potential PET-OMat, screening and relaxations of candidate slabs, 3 runs (at most 112 atoms): from 23 s (1 face) to 85 s (12 faces) on 16 vCPUs (AMD EPYC), summing to 2.3 min.", "r²SCAN relaxation in a fixed cell, 5 runs (cell with vacuum): from 14 s (12 atoms, 81 k-points, 4 steps) to 2.6 min (32 atoms, 36 k-points, 4 steps) on 16 vCPUs, summing to 7.2 min.", "r²SCAN single point, 8 runs: from 10 s (4 atoms, 3,136 k-points) to 2.2 min (32 atoms, 70 k-points, cell with vacuum) on 16 vCPUs, summing to 7.2 min.", "r²SCAN single point, 2 runs (4 atoms): 81 s (2,210 k-points) and 82 s (2,184 k-points) on 4 vCPUs (Intel Xeon).", "Together these used 4.6 vCPU-hours.", "These runs were for 5 cuts of its faces together."]}}